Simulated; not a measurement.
{"formula": "Sc5SiSe4", "space_group": "I4/m", "property": "surface energy and work function", "of": {"face": "(1 0 0)", "terminations": ["Se, with Sc at 0.15 Å beneath it as cut", "ScSe, with ScSi at 0.83 Å beneath it as cut"]}, "method": {"name": "r²SCAN on a slab", "program": "dft", "known_error": "In our r²SCAN tests, work functions were 0.2 eV too low on average and up to 0.7 (37 faces of 16 crystals), and five elements' mean surface energies within 21% of measurement; compounds' are untested."}, "notes": ["The surface stress is rough: in our test on one face of a metal, it went from 0.8 to 1.9 N/m with the mesh and the thickness.", "The cut breaks 14.8 Sc–Se (2.73 to 2.85 Å), 4.2 Sc–Sc (3.68 Å) and 2.1 Sc–Si (2.60 Å) bonds per nm², for the two new faces together.", "The slab's two sides differ, so its energy and stress are their means, and any pair of numbers is in the order of the terminations.", "The slab is bare and stoichiometric. A learned potential (PET-OMat) chose its cut and starting positions, from which r²SCAN relaxed it, with its middle held. A reconstruction may have been missed, and no other thickness was tried."], "values": {"mean_surface_energy_J_per_m2": 0.8, "work_function_eV": [2.92, 3.26], "mean_tensile_surface_stress_averaged_over_directions_N_per_m": 1.2, "outer_atoms_move_out_from_slab_middle_A": [{"Se": 0.14}, {"Sc": -0.17, "Se": 0.08}]}, "structure": {"cell": {"a": 8.669, "c": 5.45}, "sites": [["Sc", "2a", 0, 0, 0], ["Sc", "8h", 0.2149, 0.4056, 0], ["Si", "2b", 0, 0, 0.5], ["Se", "8h", 0.0971, 0.6974, 0]], "relaxed_in": "r²SCAN", "starting_structure": "a calculated one from the Alexandria database", "slab": {"atoms": 30, "thickness_A": 13.0, "surface_cell": {"a": 5.45, "b": 8.67, "gamma": 90.0}}}, "ground_state": {"method": "r²SCAN", "program": "dft", "energy_above_hull_meV_per_atom": 4, "magnetic_order": "none"}, "notes_on_the_results": {"notes": ["Another cut of this face gives 0.88 J/m², as the mean of its two sides."]}, "run_times": {"this_property": ["The learned potential PET-OMat, first guess at the structure, which DFT may not use (10 atoms): 9 s on 4 vCPUs (AMD EPYC).", "The learned potential PET-OMat, screening and relaxations of candidate slabs, 3 runs (at most 112 atoms): from 47 s (1 face) to 3.7 min (14 faces) on 16 vCPUs (AMD EPYC), summing to 5.5 min.", "r²SCAN relaxation in a fixed cell (40 atoms, 25 k-points, cell with vacuum, 4 steps): 2.0 min on 4 vCPUs (Intel Xeon Platinum 8488C).", "r²SCAN relaxation in a fixed cell, 3 runs (cell with vacuum): from 41 s (30 atoms, 35 k-points, 5 steps) to 1.9 min (60 atoms, 21 k-points, 5 steps) on 16 vCPUs, summing to 3.4 min.", "r²SCAN single point, 4 runs: from 2.2 min (10 atoms, 1,100 k-points) to 3.9 min (10 atoms, 1,176 k-points) on 4 vCPUs, summing to 13 min.", "r²SCAN single point, 4 runs: from 35 s (10 atoms, 1,050 k-points) to 2.0 min (60 atoms, 40 k-points, cell with vacuum) on 16 vCPUs (AMD EPYC), summing to 4.3 min.", "Together these used 4.5 vCPU-hours.", "These runs were for 4 cuts of its faces together."]}}